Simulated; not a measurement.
{"formula": "BaAc2ZnO5", "space_group": "I4/mcm", "property": "refractive index and optical absorption", "method": {"name": "r²SCAN by independent particles, moved to HSE06's gap, without excitons, local fields, phonons or spin–orbit coupling", "program": "dft", "known_error": "In our tests on 54 crystals with direct gaps over 1.2 eV, it missed the refractive index measured below the gap by 3% on average, while Abbe numbers were about a quarter too high, and absorption near the edge was often only half the measured."}, "notes": ["The remaining notes are on the crystal's structure and ground state.", "The gap in r²SCAN is typically 20 to 30% too narrow, by our tests."], "caution": "Some of these results are doubtful; see the notes after them.", "values": {"refractive_index_at_long_wavelengths": 2.01, "electronic_permittivity": 4.03, "refractive_index_at_589_nm": 2.04, "refractive_index_at_589_nm_by_polarisation": {"across c": 2.05, "along c": 2.04}, "birefringence_at_long_wavelengths": 0.011, "birefringence_at_589_nm": 0.012, "abbe_number": 39, "onset_of_direct_absorption_at_1_per_μm_eV": 5.04, "onset_above_band_gap_eV": 0.09, "onset_of_direct_absorption_at_10_per_μm_eV": 5.74, "direct_absorption_at_589_nm_per_μm": 0, "efficiency_of_an_ideal_solar_cell_0.5_μm_thick_by_direct_absorption_percent": 0.0}, "structure": {"cell": {"a": 7.132, "c": 11.664}, "sites": [["Ba", "4a", 0, 0, 0.25], ["Zn", "4b", 0, 0.5, 0.25], ["Ac", "8h", 0.1738, 0.6738, 0], ["O", "4c", 0, 0, 0], ["O", "16l", 0.1437, 0.6437, 0.3635]], "relaxed_in": "r²SCAN", "starting_structure": "a calculated one from the Alexandria database"}, "ground_state": {"method": "r²SCAN", "program": "dft", "energy_above_hull_meV_per_atom": 0, "magnetic_order": "none"}, "notes_on_the_results": {"notes": ["Every transition is moved up by 0.89 eV, which makes the least direct gap 5.00 eV, as in HSE06. The band gap in HSE06 is 4.94 eV, and without phonons nothing is absorbed between the two.", "The transition across r²SCAN's least direct gap, at Γ, is allowed: its Kane energy 2|p|²/m is 3.87 eV, as a mean over polarisations (5.8 across c and 0.00 along c). That is summed over the 2 transitions within about 0.03 eV of the lowest.", "Some polarisation reaches 1 per μm at 5.02 eV, and at 5.47 eV all of them do, a spread of 0.46 eV. By axis, it is first reached at 5.02 eV across c and 5.47 eV along c.", "Up to 12 eV, the mean ε₂, smoothed by 0.1 eV, has a peak of 6.4 at 7.8 eV.", "Spin–orbit coupling, which is left out, narrows the least direct gap by 0.14 eV, and may move the onsets by as much.", "The onsets share the error of HSE06's gap. In our tests on crystals other than halides to which it gave 4 to 6 eV, HSE06 missed 14 measured band gaps by 0.4 eV on average, nearly always too narrow, and 28 edges of absorption by as much, either way."]}, "run_times": {"this_property": ["HSE06 single point with band energies (18 atoms, 16 k-points, bands at 4 k-points): 21 s on 16 vCPUs (AMD EPYC).", "r²SCAN single point with independent-particle optics, 2 runs (18 atoms, 75 k-points): 36 s (1 k-point for the optics, 92 empty bands) and 12 min (119 empty bands, k·p interpolation between the k-points) on 4 vCPUs (Intel Xeon).", "Together these used 57 vCPU-minutes."]}}